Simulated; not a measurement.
{"formula": "C2H5N5", "space_group": "P2_1/c", "property": "relaxed structure and formation energy", "method": {"name": "r²SCAN+rVV10", "program": "dft", "known_error": "On molecular and organic crystals with hydrogen in our tests, none with a Hubbard U, it put 14 formation energies 0.1 eV per atom below their measured enthalpies, and made volumes 5% too small, on average. Its competing phases and elements may have used any of our builds. Put on one zero, their energies agreed within 0.13 meV per atom in nine of ten, but about one magnetic run in fifty ended in another state."}, "notes": ["The hull is built from a list of measured and predicted phases of these elements, in the same method. Most of those were relaxed by a learned potential and then loosely by DFT, which in a few left the potential's cell as it was.", "The formation energy leaves out zero-point energy, which matters with so much hydrogen, and in our tests those of compounds rich in N–H bonds lay 0.06 to 0.19 eV per atom below their measured enthalpies.", "The cohesive energy is relative to free atoms, and not to free molecules.", "An organic compound can lie far above the hull and still keep, since its bonds change only over high barriers.", "The groups are judged by their atoms' distances, and leave out bonds to metals.", "A label such as C1 counts that element's sites, in the structure's order.", "The formation energy is relative to graphite, H₂ molecules and N₂ molecules.", "In a crystal of molecules, the gap in r²SCAN+rVV10 was typically 35 to 45% narrower than by G₀W₀ in our tests."], "structure": {"cell": {"a": 6.045, "b": 5.911, "c": 12.276, "beta": 114.71}, "sites": [["C", "4e", 0.1336, 0.1877, 0.1535], ["C", "4e", 0.1607, 0.0604, 0.9047], ["H", "4e", 0.1509, 0.5323, 0.1632], ["H", "4e", 0.2507, 0.5659, 0.0079], ["H", "4e", 0.2877, 0.5722, 0.8804], ["H", "4e", 0.3418, 0.1325, 0.9456], ["H", "4e", 0.4282, 0.1046, 0.7212], ["N", "4e", 0.042, 0.6709, 0.6499], ["N", "4e", 0.1142, 0.6648, 0.4051], ["N", "4e", 0.2325, 0.5143, 0.6885], ["N", "4e", 0.2471, 0.1123, 0.6637], ["N", "4e", 0.2905, 0.6666, 0.9507]], "relaxed_in": "r²SCAN+rVV10", "before_relaxation": {"source": "a measured one from the Crystallography Open Database", "space_group": "P2_1/c", "cell": {"a": 6.16, "b": 5.999, "c": 12.536, "beta": 115.51}, "sites": [["C", "4e", 0.1332, 0.1886, 0.1539], ["C", "4e", 0.1572, 0.057, 0.9045], ["H", "4e", 0.1667, 0.508, 0.1657], ["H", "4e", 0.249, 0.584, 0], ["H", "4e", 0.2849, 0.586, 0.8909], ["H", "4e", 0.3206, 0.121, 0.9416], ["H", "4e", 0.3915, 0.107, 0.7115], ["N", "4e", 0.0435, 0.667, 0.6502], ["N", "4e", 0.1122, 0.6662, 0.4049], ["N", "4e", 0.233, 0.51, 0.6891], ["N", "4e", 0.2455, 0.1119, 0.664], ["N", "4e", 0.2889, 0.6676, 0.9516]]}}, "values": {"formation_energy_eV_per_atom": -0.017, "energy_above_hull_meV_per_atom": 218, "cohesive_energy_eV_per_atom": 4.27, "band_gap_eV": 4.19, "gap_is_direct": false, "least_direct_gap_eV": 4.34, "density_g_per_cm3": 1.65, "volume_Å3_per_atom": 8.3, "magnetic_order": "none", "covalent_groups_of_non_metals_per_formula_unit": {"C2H5N5": 1}, "dimensions_of_bonding": 0, "is_polar": false, "nearest_neighbours_Å": {"H–N": 1.02, "C–H": 1.08, "C–N": 1.3}, "neighbours": {"C1": "3 N (1 at 1.32, 1 at 1.35 and 1 at 1.37 Å)", "C2": "1 H at 1.08 Å and 2 N at 1.30 and 1.36 Å (N–C–N 110°)", "H1 and H5": "1 N at 1.03 Å, facing 1 N at 1.86 to 1.95 Å (N–H···N 164 to 165°)", "H2": "1 N at 1.02 Å, facing 1 N at 2.19 Å (N–H···N 166°)", "H3": "1 N at 1.02 Å, facing 1 N at 2.26 Å (N–H···N 155°)", "H4": "1 C at 1.08 Å", "N1 and N3": "1 C at 1.30 to 1.32 Å and 1 N at 1.40 Å (C–N–N 107 to 108°)", "N2": "2 C at 1.36 and 1.37 Å and 1 N at 1.39 Å", "N4": "2 H at 1.03 Å (114° apart) and 1 C at 1.35 Å", "N5": "2 H at 1.02 Å (110° apart) and 1 N at 1.39 Å"}, "lowest_mixture_of_other_formulas": [{"formula": "C3H6N6", "space_group": "P2_1/c", "share_of_atoms": 0.833, "formation_energy_eV_per_atom": -0.23}, {"formula": "NH3", "space_group": "P2_13", "share_of_atoms": 0.111, "formation_energy_eV_per_atom": -0.365, "structure_is_from": "the Materials Project"}, {"formula": "N2", "space_group": "P4_2/mnm", "share_of_atoms": 0.056, "formation_energy_eV_per_atom": -0.047, "structure_is_from": "the Materials Project"}], "energy_above_that_mixture_meV_per_atom": 218}, "measured": ["Measured at an unlisted temperature: a = 6.160 Å, b = 5.999 Å, c = 12.536 Å and β = 115.51° (Konovalova et al., CrystEngComm, 2009; COD 7211978). The relaxed volume is 4.7% smaller. In the measured cell, the relaxed fractional coordinates put every atom but H within 0.03 Å of its measured place, and every H within 0.21 Å. A measured place of H is often rough, above all where it was found with X-rays, which hardly see H and put it too near the atom that it is bonded to.", "Measured: volume 8.71 Å³/atom (293 K, diffraction)."], "notes_on_the_results": {"notes": ["DFT reaches this structure both by itself and after a learned potential has taken the relaxation's first steps. No distortion of lower symmetry was looked for, except any that an order of spins or orbitals brings, so the crystal may be unstable against one.", "The strongest bonds, judged by their lengths, form separate C₂H₅N₅ groups, and the shortest contact between those is H–N at 1.86 Å. Between atoms other than H it is N–N at 2.86 Å.", "Another structure of this formula, a measured one (COD 2017503) in space group P3_1, made of separate C₂H₅N₅ molecules whose atoms are bonded differently, lies 12 meV per atom below the crystal. That structure has a formation energy of −0.029 eV per atom and 8.5 Å³ per atom, and is listed with 36 atoms in its primitive cell. On its own mesh of k-points, that structure's gap is 5.6 eV in r²SCAN+rVV10.", "The relaxed crystal is itself among the listed phases, and the Materials Project or the COD lists a sample in its space group.", "No moments survive from a start with parallel spins.", "The band gap is indirect, from the zone-boundary point k = (0, 0.5, 0) to the zone-boundary point k = (0.5, 0, 0). The least direct gap lies at a point near k = (0.5, 0.16, 0.01). Here k is in the reciprocal axes of the conventional cell."]}, "run_times": {"relaxation_and_ground_state": ["The learned potential PET-MAD, first guess at the structure, which DFT may not use (48 atoms): 25 s on 4 vCPUs (AMD EPYC).", "r²SCAN+rVV10 single point, 2 runs (48 atoms, 24 k-points, spin-polarised): 9 to 12 s each on 16 vCPUs (Intel Xeon).", "r²SCAN+rVV10 relaxation, 4 runs (48 atoms): from 8 s (18 k-points, 9 steps) to 32 s (24 k-points, 12 steps) on 16 vCPUs, summing to 68 s.", "r²SCAN+rVV10 single point with band energies, 3 runs (48 atoms, 24 k-points): from 12 s (bands at 34 k-points) to 21 s (bands at 37 k-points) on 16 vCPUs (Intel Xeon), summing to 50 s.", "Together these used 39 vCPU-minutes."]}}